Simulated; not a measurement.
{"formula": "Cu3PuSe3", "space_group": "R-3", "property": "band gap", "method": {"name": "HSE06, without phonons or spin–orbit coupling", "program": "dft", "known_error": "We have no test on such magnets, and in our tests on four magnetic dioxides of actinides HSE06 missed the measured gap by 0.3 eV on average."}, "notes": ["Whether the gap is direct is judged in the zone of the magnetic cell, which is twice as large as the crystal's primitive cell and folds its bands.", "Spin–orbit coupling, which is left out, splits a partly filled f shell, and may change this gap markedly.", "The remaining notes are on the crystal's structure and ground state.", "A partly filled 5f shell has several states in r²SCAN, and a calculation can end in one that is up to 0.1 eV per atom above the lowest, with another gap and another ranking of the magnetic orders.", "r²SCAN puts the filled 5f levels of plutonium too high and the empty ones too low, so the real gap may be much wider than r²SCAN's.", "r²SCAN can choose the wrong magnetic order, or give one to a crystal that really has none."], "caution": "The crystal's structure or ground state is in some doubt; see the notes after the results.", "structure": {"cell": {"a": 7.009, "c": 20.133}, "sites": [["Cu", "18f", 0.0029, 0.351, 0.125], ["Pu", "6c", 0, 0, 0.3336], ["Se", "18f", 0.0013, 0.3248, 0.915]], "relaxed_in": "r²SCAN", "starting_structure": "a calculated one from the Alexandria database"}, "values": {"band_gap_eV": 1.57, "gap_type": "indirect, but nearly direct", "least_direct_gap_eV": 1.59, "band_gap_with_spin_orbit_eV": null}, "ground_state": {"method": "r²SCAN", "program": "dft", "energy_above_hull_meV_per_atom": 11, "band_gap_eV": 0.28, "band_gap_with_spin_orbit_eV": 0.37, "magnetic_order": "antiferromagnetic"}, "notes_on_the_results": {"notes": ["HSE06 with spin–orbit coupling isn't set up here for magnets. The change that the coupling makes in r²SCAN would leave a gap of 1.66 eV, but what it does to this partly filled shell there needn't hold in HSE06.", "The remaining notes are on the crystal's structure and ground state.", "The ground state's moments on plutonium are the spins alone, without the orbital moments that spin–orbit coupling brings. The real moments on plutonium, and their order, may be quite different, or they may vanish.", "In its magnetic order, a distortion strains the crystal by up to 0.9% and shifts atoms by up to 0.07 Å, which is averaged out in the structure that is given.", "The ground state's band edges weren't searched for again with spin–orbit coupling, so its gap with that may be too wide."]}, "run_times": {"this_property": ["HSE06 single point with band energies, 2 runs (28 atoms, 18 k-points, bands at 9 k-points, spin-polarised): 35 to 46 min each on 32 vCPUs.", "PBEsol+U single point, with its SCF unconverged, 2 runs (28 atoms, 6 k-points, spin-polarised): 10 to 14 min each on 4 vCPUs (Intel Xeon).", "PBEsol+U single point (28 atoms, 6 k-points, spin-polarised): 4.3 min on 16 vCPUs (AMD EPYC).", "PBEsol+U search for the lowest filling of the orbitals, with its SCF unconverged (28 atoms, 6 k-points, spin-polarised, light settings): 6.2 min on 4 vCPUs (Intel Xeon).", "Together these used 46 vCPU-hours."]}}